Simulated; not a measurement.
{"title": "The residual resistivity of amorphous Ta36Si24N40", "composition, at.%": {"Ta": 35.7, "Si": 24.3, "N": 40.0}, "series": ["The residual resistivity of amorphous Ta–Si–N with Ta:Si about 3:2", "The residual resistivity of amorphous Ta–Si–N with about 40 at.% N"], "method": "The Kubo–Greenwood formula, summed by our own script on the levels and velocities of plane-wave PAW DFT in VASP 6.6.1, in r²SCAN, PBEsol and LDA, all on structures that PBEsol relaxed at 520 eV on 2×2×2 k-points. Each method has one self-consistent run on each cell, on 8 other inequivalent k-points, at 400 eV, with a Gaussian smearing of 0.1 eV and the PBE PAW datasets N, Si and Ta. The runs have no spin, and no moments were tried. A periodic cell conducts perfectly by itself, so each one's conductivity, as a mean over directions, was summed with an added scattering rate η of 0.1 to 0.5 eV (a Lorentzian's half width), and fitted to 1/(ρ + aη) + cη. The result is the cells' mean ρ, and the extrapolation is our own. The atoms are at rest, so it leaves out phonons, as well as grain boundaries, surfaces, spin–orbit coupling and localisation beyond the cell.", "structures found by": "Three glasses of 140 atoms in a cube were quenched on the learned potential PET-MAD-XS, which has no spin, with every mass set to 40 u. Each random packing was held at 4200 K for 4 ps, cooled to 1260 K at a fixed volume, in 20 ps, and then further at zero pressure. The learned potential PET-MAD relaxed its atoms, and PBEsol then relaxed those and its volume. That is a far faster quench than any real one, and a deposited film may be less dense, differently ordered, partly crystalline or of several phases.", "our tests": "We haven't tested the size of the glass's cell, or the speed of its quench.", "lab check": "This method missed its lab check on glasses. r²SCAN (or PBEsol, for one with moments) was off by a factor of 1.5 on average, where our limit for passing is 1.35, against the measured resistivities of 14 amorphous alloys of transition metals with Si, Al or N. It was too low for 12 of them, and sevenfold too low for the richest in Si. It also put two of Ti with Si in the wrong order, among three pairs that differ only in composition. All were of two elements, only one had N, and none had Cu, Ru, Rh, Ir, B, C, O or two transition metals.", "doubts": ["In our lab check, glasses with 65% of Si or more came out too low, by up to sevenfold.", "Some of these results are doubtful; see the notes after them."], "results": {"r²SCAN": {"the residual resistivity, in µΩ·cm": 348, "the same from each cell alone, µΩ·cm": [331, 381, 331], "the same from η of 0.2 to 0.6 eV, µΩ·cm": 343, "states at the Fermi level, per eV and atom": 0.29}, "PBEsol": {"the residual resistivity, in µΩ·cm": 312, "the same from each cell alone, µΩ·cm": [296, 336, 304], "the same from η of 0.2 to 0.6 eV, µΩ·cm": 309, "states at the Fermi level, per eV and atom": 0.32}, "LDA": {"the residual resistivity, in µΩ·cm": 310, "the same from each cell alone, µΩ·cm": [294, 333, 302], "the same from η of 0.2 to 0.6 eV, µΩ·cm": 307, "states at the Fermi level, per eV and atom": 0.32}}, "the methods' range, as % of their mean": 12, "each element's rough share of the states at the Fermi level within the atoms' spheres, in r²SCAN, %": {"Ta": 81, "Si": 8, "N": 11}, "the relaxed cells, in PBEsol": {"density, g/cm³": 9.63, "shortest and typical distance from an atom of the first element to the nearest of the second, Å": {"Si–Si": [2.22, 2.42], "Si–Ta": [2.41, 2.61], "Si–N": [1.68, 2.82], "Ta–Ta": [2.7, 2.92], "Ta–N": [1.89, 2.03], "N–N": [2.4, 2.64]}}, "the first cell": {"vectors, Å": [[12.305, 0.0, 0.0], [0.0, 12.305, 0.0], [0.0, 0.0, 12.305]], "atoms, Å": [["N", 10.57, 8.75, 11.46], ["N", 6.28, 4.6, 6.67], ["N", 6.31, 11.7, 11.89], ["N", 1.37, 4.9, 4.8], ["N", 12.29, 1.61, 11.79], ["N", 8.7, 4.67, 9.27], ["N", 0.25, 0.84, 9.14], ["N", 1.19, 6.93, 3.3], ["N", 5.3, 8.81, 5.47], ["N", 10.71, 3.95, 12.04], ["N", 4.82, 1.08, 6.22], ["N", 4.18, 5.11, 5.27], ["N", 4.8, 4.99, 9.63], ["N", 6.93, 11.98, 8.97], ["N", 5.15, 2.74, 11.49], ["N", 7.92, 5.72, 3.25], ["N", 11.06, 0.89, 1.72], ["N", 2.52, 6.97, 5.85], ["N", 7.94, 8.63, 10.23], ["N", 11.97, 1.18, 5.21], ["N", 10.34, 2.5, 8.16], ["N", 6.41, 2.63, 8.92], ["N", 1.99, 7.69, 0.7], ["N", 7.98, 8.48, 0.87], ["N", 6.56, 9.29, 3.02], ["N", 0.99, 2.36, 3.07], ["N", 0.22, 3.91, 9.57], ["N", 2.37, 2.32, 10.45], ["N", 5.21, 10.03, 9.74], ["N", 7.38, 7.09, 5.26], ["N", 5.01, 6.85, 3.26], ["N", 11.45, 5.7, 2.14], ["N", 9.97, 6.04, 4.91], ["N", 8.1, 11.11, 2.09], ["N", 11.15, 3.76, 4.36], ["N", 2.82, 10.43, 7.14], ["N", 2.56, 0.09, 4.81], ["N", 6.19, 6.13, 0.84], ["N", 12.08, 7.35, 5.45], ["N", 7.11, 5.89, 10.65], ["N", 4.57, 0.77, 9.74], ["N", 2.22, 0.94, 7.49], ["N", 2.86, 9.57, 4.29], ["N", 2.8, 2.68, 5.34], ["N", 0.05, 5.87, 11.89], ["N", 9.51, 6.36, 0.17], ["N", 2.43, 11.15, 10.02], ["N", 9.73, 0.27, 4.07], ["N", 0.04, 11.39, 6.84], ["N", 6.91, 6.84, 8.0], ["N", 2.04, 5.81, 8.28], ["N", 11.94, 11.31, 10.8], ["N", 3.39, 3.37, 7.78], ["N", 9.91, 0.33, 6.67], ["N", 0.29, 3.13, 7.07], ["N", 3.83, 7.84, 8.05], ["Si", 3.1, 1.09, 6.05], ["Si", 1.41, 10.9, 0.86], ["Si", 9.38, 9.24, 6.41], ["Si", 10.9, 6.07, 8.2], ["Si", 10.95, 5.49, 0.53], ["Si", 3.91, 9.98, 1.08], ["Si", 9.89, 9.24, 3.93], ["Si", 8.74, 7.07, 4.19], ["Si", 9.13, 9.32, 8.96], ["Si", 0.82, 8.61, 9.41], ["Si", 1.49, 3.55, 1.78], ["Si", 11.93, 9.85, 11.7], ["Si", 10.51, 7.16, 6.23], ["Si", 3.39, 0.3, 0.95], ["Si", 0.27, 11.21, 3.16], ["Si", 7.76, 10.35, 3.68], ["Si", 11.05, 12.22, 9.68], ["Si", 9.68, 8.08, 0.53], ["Si", 5.96, 0.4, 4.98], ["Si", 10.93, 7.93, 9.93], ["Si", 12.19, 8.85, 4.5], ["Si", 7.37, 1.75, 3.24], ["Si", 5.47, 3.22, 3.53], ["Si", 7.68, 3.53, 6.31], ["Si", 7.29, 11.02, 5.93], ["Si", 7.77, 2.77, 12.16], ["Si", 11.39, 9.24, 1.86], ["Si", 2.74, 5.18, 11.8], ["Si", 9.0, 0.63, 10.71], ["Si", 5.22, 0.06, 2.73], ["Si", 3.82, 4.37, 1.92], ["Si", 11.43, 3.84, 8.2], ["Si", 9.03, 2.86, 2.0], ["Si", 4.72, 8.65, 11.14], ["Ta", 1.75, 8.79, 2.51], ["Ta", 4.37, 2.84, 9.55], ["Ta", 7.67, 0.42, 0.85], ["Ta", 10.97, 1.85, 3.58], ["Ta", 1.39, 0.33, 10.98], ["Ta", 8.79, 4.78, 11.3], ["Ta", 2.8, 11.37, 3.1], ["Ta", 10.07, 11.53, 2.38], ["Ta", 4.3, 11.54, 11.0], ["Ta", 3.15, 2.61, 12.29], ["Ta", 6.43, 1.11, 10.59], ["Ta", 6.11, 5.49, 4.67], ["Ta", 2.23, 9.07, 11.59], ["Ta", 8.44, 1.15, 5.62], ["Ta", 3.15, 1.91, 3.26], ["Ta", 5.35, 4.86, 11.72], ["Ta", 6.82, 7.34, 2.34], ["Ta", 6.87, 7.6, 11.69], ["Ta", 8.55, 2.71, 8.94], ["Ta", 7.04, 4.49, 1.88], ["Ta", 2.54, 4.89, 6.47], ["Ta", 3.51, 8.68, 6.27], ["Ta", 6.54, 10.09, 0.99], ["Ta", 1.0, 7.24, 7.16], ["Ta", 5.55, 2.21, 1.17], ["Ta", 0.53, 3.62, 11.57], ["Ta", 1.47, 10.61, 5.46], ["Ta", 9.09, 4.14, 4.19], ["Ta", 6.63, 4.88, 8.66], ["Ta", 10.41, 1.95, 0.12], ["Ta", 4.78, 3.27, 6.04], ["Ta", 6.38, 1.0, 7.63], ["Ta", 7.05, 10.48, 10.34], ["Ta", 3.52, 6.58, 9.56], ["Ta", 8.44, 6.84, 9.23], ["Ta", 0.76, 2.99, 5.04], ["Ta", 11.93, 5.69, 4.05], ["Ta", 1.49, 11.58, 8.19], ["Ta", 11.63, 1.15, 7.21], ["Ta", 4.62, 8.9, 3.52], ["Ta", 8.88, 11.76, 8.19], ["Ta", 0.72, 6.01, 9.93], ["Ta", 1.13, 6.07, 1.41], ["Ta", 3.05, 6.24, 3.88], ["Ta", 0.82, 1.0, 1.45], ["Ta", 6.91, 8.31, 6.63], ["Ta", 4.02, 7.01, 1.11], ["Ta", 10.91, 11.32, 5.34], ["Ta", 1.69, 2.59, 8.61], ["Ta", 3.43, 9.63, 8.97]]}, "notes_on_the_results": {"doubts": ["Above about 300 µΩ·cm, localisation and the functionals' too small gaps matter, so the true value may be far higher.", "Its Si atoms have on average 0.9 N within 2.2 Å. So fast a quench keeps much of the melt's chemical order, and a real film may have more such bonds, and another resistivity."]}, "run_times": ["melting and quenching, on the learned potential PET-MAD-XS, 3 runs (140 atoms): 976 to 1,323 s each on 4 vCPUs (AMD EPYC, Intel Xeon).", "relaxations with the learned potential PET-MAD, and not DFT, 3 runs (140 atoms): 45 to 85 s each on 4 vCPUs (AMD EPYC).", "PBEsol relaxation, in VASP, 9 runs (140 atoms): 168 to 2,029 s each on 32 vCPUs (AMD EPYC, Intel Xeon).", "r²SCAN single point with optical matrix elements, in VASP, 3 runs (140 atoms): 437 to 565 s each on 32 vCPUs (AMD EPYC).", "PBEsol single point with optical matrix elements, in VASP, 3 runs (140 atoms): 357 to 387 s each on 32 vCPUs (AMD EPYC).", "LDA single point with optical matrix elements, in VASP, 3 runs (140 atoms): 424 to 632 s each on 32 vCPUs (AMD EPYC)."]}